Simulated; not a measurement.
{"material": "Al0.75Sc0.25N with Zn on 8.33% of the cation sites and Ti on 8.33% of the cation sites, stress-free", "series": ["Wurtzites with 4 Zn on cation sites and 4 Ti on cation sites, in a cell of 48 formula units, stress-free: the host changes", "Al0.75Sc0.25N with 4 X on cation sites and 4 Ti on cation sites, in a cell of 48 formula units, stress-free: the element X changes", "Al0.75Sc0.25N with n Zn on cation sites and n Ti on cation sites, in a cell of 48 formula units, stress-free: the number n changes", "Al0.75Sc0.25N with 4 Zn on cation sites and 4 X on cation sites, in a cell of 48 formula units, stress-free: the element X changes"], "method": "Plane-wave PAW DFT in our DFT code, with static nuclei, in a neutral periodic cell of 48 formula units, Al28Sc12Ti4Zn4N48. Structures were searched with the learned potential PET-MAD, which also proposed the steps, and relaxed on r²SCAN+rVV10's forces at the k-point (¼, ¼, ¼). Values in r²SCAN, PBEsol and LDA are each relaxed again in that functional, on its own lattice, and HSE06's are single points on the r²SCAN+rVV10 structures. Energies, gaps and charges are taken on four k-points that include Γ, after a search for lower electronic states, which also tries spin in the main method, and in the others if the gap is narrow. A gap is between the last filled and the first empty level there, a defect's included. The smooth cutoff is centred at 570 eV, or 510 eV in HSE06. The cell's size and c/a are free, and it keeps its hexagonal or cubic shape. The cations are in one fixed quasi-random arrangement. Coordinations are Hoppe's effective ones, with their weighted bond lengths. The layered structure is the wurtzite's own cell, relaxed with each column's mean buckling held at zero, so it needn't be a minimum. Rock salt and zinc blende have a quasi-random arrangement of their own. Two cells' levels are lined up by the mean electrostatic potential at their N atoms. There is no vibrational, surface or interface energy.", "known_errors": ["The checks against measurements give mean differences, for r²SCAN+rVV10 unless another method is named. Our marks were set beforehand. A value's is in brackets, and changes between compositions or stresses have to be within 50% of their size, with 80% going the right way.", "The lattice constant a, against AlScN and GaScN films: 0.8% off on 13 values (mark 1%); the changes are 31% off; 9 of 9 go the right way. This met our marks.", "The ratio c/a, against AlScN, AlBN, GaScN and ZnMgO films: 0.9% off on 20 values (mark 1.5%); the changes are 33% off; 12 of 12 go the right way. This met our marks.", "The HSE06 gap, against AlScN, AlBN, AlYN and ZnMgO films: 12% off on 13 values (mark 10%); the changes are 39% off; 7 of 8 go the right way. This missed our marks.", "The dopant's share past which rock salt is lower than wurtzite, against where it first appears in films: 33% off on 4 values (mark 25%). This missed our marks. It's 49% against 35 to 40% in AlScN, 37% against 58% in ZnMgO, and 19% against 30% in AlCrN.", "Other dopants weren't checked, nor the effects of vacancies or strain.", "VASP's r²SCAN+rVV10 differs by 1% on 7 energies (of 339 meV per formula unit on average).", "In undoped crystals, on 33 energies (of 350 meV per formula unit on average), the differences from the RPA are 3% for r²SCAN+rVV10, 5% for r²SCAN, 9% for PBEsol, 6% for LDA and 4% for HSE06.", "A doped cell's stress-free phases are searched twice, the second time harder. So a lower form may remain.", "Another quasi-random arrangement of the dopants changed 36 energies between phases by 5% on average, and 27 meV per formula unit at most."], "energy_over_the_wurtzite_phase_meV_per_formula_unit": {"layered hexagonal (held flat)": {"r²SCAN+rVV10": 73.7, "r²SCAN": 84.7, "PBEsol": 41.8, "LDA": 32.2, "HSE06": 73.6, "methods_agree_on_the_sign": "yes"}, "rock salt": {"r²SCAN+rVV10": 107.0, "r²SCAN": 154.3, "PBEsol": 37.9, "LDA": 13.5, "HSE06": 122.8, "methods_agree_on_the_sign": "yes"}, "zinc blende": {"r²SCAN+rVV10": 97.2, "r²SCAN": 96.2, "PBEsol": 89.1, "LDA": 92.0, "HSE06": 102.8, "methods_agree_on_the_sign": "yes"}}, "lowest_of_these": {"r²SCAN+rVV10": "wurtzite", "r²SCAN": "wurtzite", "PBEsol": "wurtzite", "LDA": "wurtzite", "HSE06": "wurtzite"}, "changes": {"from": "AlN with Sc on 25% of the cation sites, stress-free", "the layered hexagonal (held flat) phase's energy over the wurtzite phase's, in meV per formula unit": {"r²SCAN+rVV10": -37.9, "r²SCAN": -37.6, "PBEsol": -33.0, "LDA": -34.2, "HSE06": -36.1, "methods_agree_on_the_sign": "yes"}, "the rock salt phase's energy over the wurtzite phase's, in meV per formula unit": {"r²SCAN+rVV10": -50.7, "r²SCAN": -48.1, "PBEsol": -36.6, "LDA": -39.9, "HSE06": -37.5, "methods_agree_on_the_sign": "yes"}, "the zinc blende phase's energy over the wurtzite phase's, in meV per formula unit": {"r²SCAN+rVV10": -2.6, "r²SCAN": -2.7, "PBEsol": -4.3, "LDA": -4.5, "HSE06": -0.9, "methods_agree_on_the_sign": "too close to tell"}, "the wurtzite phase's gap, in eV": {"r²SCAN+rVV10": -1.97, "r²SCAN": -2.0, "PBEsol": -1.71, "LDA": -1.71, "HSE06": -1.96, "methods_agree_on_the_sign": "yes"}, "the wurtzite phase's last filled and first empty levels, in eV": {"HSE06": [0.86, -1.1]}}, "phases": {"wurtzite": {"search": "PET-MAD relaxed 51 starts, of which 51 kept this phase, and r²SCAN+rVV10 refined 2.", "r²SCAN+rVV10": {"a_A": 3.256, "c_A": 5.004, "c_over_a": 1.537, "mean_u": 0.3936, "least_and_most_buckling_of_a_column_A": [0.32, 0.64], "volume_per_cation_site_A3": 22.97, "by_element": {"Al": {"coordination": 3.9, "bond_A": 1.899, "bader_charge_e": 2.49}, "Ti": {"coordination": 4.0, "bond_A": 1.924, "bader_charge_e": 2.04}, "Sc": {"coordination": 4.0, "bond_A": 2.079, "bader_charge_e": 1.89}, "Zn": {"coordination": 3.9, "bond_A": 2.047, "bader_charge_e": 1.09}, "N": {"coordination": 3.8, "bond_A": 1.94, "bader_charge_e": -2.19}}}, "r²SCAN": {"a_A": 3.259, "c_A": 5.02}, "PBEsol": {"a_A": 3.261, "c_A": 4.985}, "LDA": {"a_A": 3.237, "c_A": 4.93}, "gap_eV": {"r²SCAN+rVV10": 1.96, "r²SCAN": 1.97, "PBEsol": 1.72, "LDA": 1.69, "HSE06": 2.85}}, "layered hexagonal (held flat)": {"r²SCAN+rVV10": {"a_A": 3.418, "c_A": 4.303, "c_over_a": 1.259, "mean_u": 0.5, "least_and_most_buckling_of_a_column_A": [0.0, 0.0], "volume_per_cation_site_A3": 21.76, "by_element": {"Al": {"coordination": 4.5, "bond_A": 1.965, "bader_charge_e": 2.51}, "Ti": {"coordination": 4.6, "bond_A": 1.98, "bader_charge_e": 2.06}, "Sc": {"coordination": 4.9, "bond_A": 2.111, "bader_charge_e": 1.88}, "Zn": {"coordination": 4.6, "bond_A": 2.096, "bader_charge_e": 1.13}, "N": {"coordination": 4.5, "bond_A": 2.006, "bader_charge_e": -2.2}}}, "r²SCAN": {"a_A": 3.422, "c_A": 4.311}, "PBEsol": {"a_A": 3.421, "c_A": 4.292}, "LDA": {"a_A": 3.395, "c_A": 4.251}, "gap_eV": {"r²SCAN+rVV10": 1.14, "r²SCAN": 1.16, "PBEsol": 0.82, "LDA": 0.73, "HSE06": 2.09}, "last_filled_and_first_empty_levels'_shifts_from_the_wurtzite_phase_eV": {"HSE06": [0.7, -0.06]}}, "rock salt": {"search": "PET-MAD relaxed 51 starts, of which 51 kept this phase, and r²SCAN+rVV10 refined 2.", "r²SCAN+rVV10": {"a_A": 4.208, "volume_per_cation_site_A3": 18.63, "by_element": {"Al": {"coordination": 5.8, "bond_A": 2.061, "bader_charge_e": 2.53}, "Sc": {"coordination": 5.9, "bond_A": 2.162, "bader_charge_e": 1.89}, "Zn": {"coordination": 5.8, "bond_A": 2.172, "bader_charge_e": 1.15}, "Ti": {"coordination": 5.8, "bond_A": 2.072, "bader_charge_e": 2.09}, "N": {"coordination": 5.7, "bond_A": 2.09, "bader_charge_e": -2.22}}}, "r²SCAN": {"a_A": 4.215}, "PBEsol": {"a_A": 4.206}, "LDA": {"a_A": 4.171}, "gap_eV": {"r²SCAN+rVV10": 0.37, "r²SCAN": 0.4, "PBEsol": 0.12, "LDA": 0.03, "HSE06": 1.26}, "last_filled_and_first_empty_levels'_shifts_from_the_wurtzite_phase_eV": {"HSE06": [1.09, -0.51]}}, "zinc blende": {"search": "PET-MAD relaxed 51 starts, of which 51 kept this phase, and r²SCAN+rVV10 refined 2.", "r²SCAN+rVV10": {"a_A": 4.525, "volume_per_cation_site_A3": 23.16, "by_element": {"Al": {"coordination": 4.0, "bond_A": 1.907, "bader_charge_e": 2.48}, "Sc": {"coordination": 3.9, "bond_A": 2.065, "bader_charge_e": 1.86}, "Zn": {"coordination": 3.9, "bond_A": 2.035, "bader_charge_e": 1.06}, "Ti": {"coordination": 3.9, "bond_A": 1.924, "bader_charge_e": 2.01}, "N": {"coordination": 3.8, "bond_A": 1.945, "bader_charge_e": -2.17}}}, "r²SCAN": {"a_A": 4.532}, "PBEsol": {"a_A": 4.525}, "LDA": {"a_A": 4.488}, "gap_eV": {"r²SCAN+rVV10": 2.17, "r²SCAN": 2.2, "PBEsol": 1.82, "LDA": 1.8, "HSE06": 2.92}, "last_filled_and_first_empty_levels'_shifts_from_the_wurtzite_phase_eV": {"HSE06": [0.0, 0.07]}}}, "r²SCAN+rVV10_structure_of_the_wurtzite_phase": {"cell_A": [[9.768, 0.0, 0.0], [0.0, 11.279, 0.0], [0.0, 0.0, 10.007]], "fractional_positions": {"Al": "0.0007 0.0020 0.0028; 0.1622 0.2479 0.0059; 0.9968 0.1616 0.2484; 0.1611 0.4117 0.2453; 0.9924 0.9966 0.5014; 0.9928 0.1614 0.7550; 0.9990 0.5002 0.0007; 0.1570 0.9207 0.2591; 0.9937 0.5021 0.5005; 0.1556 0.7532 0.5066; 0.9927 0.6703 0.7489; 0.1594 0.9206 0.7487; 0.3332 0.1718 0.2589; 0.5031 0.4096 0.2597; 0.5127 0.2496 0.5004; 0.3348 0.4981 0.0119; 0.5000 0.7503 0.0000; 0.5095 0.9205 0.2565; 0.5088 0.7512 0.5030; 0.5037 0.9171 0.7504; 0.8388 0.2446 0.0019; 0.6692 0.1612 0.2573; 0.8305 0.2480 0.5011; 0.6735 0.1612 0.7506; 0.8384 0.7519 0.9995; 0.8362 0.9200 0.2524; 0.6734 0.5000 0.4988; 0.8391 0.9188 0.7520", "Ti": "0.1548 0.2504 0.4933; 0.1602 0.4154 0.7541; 0.8374 0.4116 0.7507; 0.6761 0.6737 0.7499", "Sc": "0.1551 0.7517 0.9937; 0.3286 0.9986 0.0095; 0.5035 0.2535 0.0027; 0.3364 0.9923 0.4823; 0.3318 0.1616 0.7386; 0.5026 0.4159 0.7422; 0.3314 0.6763 0.2467; 0.3278 0.5000 0.4803; 0.3314 0.6722 0.7417; 0.6726 0.9951 0.9875; 0.8351 0.4130 0.2459; 0.6718 0.6712 0.2473", "Zn": "0.0006 0.6708 0.2559; 0.6744 0.9985 0.5058; 0.6640 0.5032 0.9996; 0.8358 0.7527 0.4948", "N": "0.0019 0.0040 0.1924; 0.1639 0.2462 0.1995; 0.9933 0.1634 0.4415; 0.1441 0.4099 0.4382; 0.9981 0.0046 0.6917; 0.1449 0.2532 0.6881; 0.0017 0.1670 0.9444; 0.1673 0.4153 0.9477; 0.0119 0.4962 0.1844; 0.1658 0.7682 0.1944; 0.0100 0.6579 0.4581; 0.1487 0.9123 0.4473; 0.0001 0.5027 0.6960; 0.1494 0.7580 0.7025; 0.9830 0.6540 0.9355; 0.1552 0.9271 0.9355; 0.3322 0.0056 0.2279; 0.5004 0.2460 0.2127; 0.3330 0.1845 0.4558; 0.5136 0.4126 0.4554; 0.3330 0.9843 0.6956; 0.5157 0.2399 0.6913; 0.3213 0.1734 0.9458; 0.4881 0.4241 0.9433; 0.3326 0.4846 0.2105; 0.5011 0.7665 0.1861; 0.3318 0.6827 0.4665; 0.5114 0.9048 0.4416; 0.3151 0.4923 0.6899; 0.5149 0.7567 0.6940; 0.3401 0.6585 0.9571; 0.4930 0.9061 0.9372; 0.6678 0.0026 0.1981; 0.8340 0.2349 0.1904; 0.6712 0.1747 0.4442; 0.8356 0.4141 0.4595; 0.6710 0.9979 0.7184; 0.8354 0.2446 0.6930; 0.6812 0.1742 0.9372; 0.8468 0.4065 0.9401; 0.6548 0.4924 0.2000; 0.8397 0.7643 0.1846; 0.6586 0.6583 0.4548; 0.8416 0.9212 0.4377; 0.6838 0.5043 0.6936; 0.8355 0.7566 0.7046; 0.6685 0.6797 0.9423; 0.8539 0.9113 0.9398"}}, "run_times": ["one phase's search with PET-MAD, and its r²SCAN+rVV10 relaxations in our DFT code, 6 runs (96 atoms): 94 to 202 s each on 8 vCPUs (AMD EPYC, AMD EPYC 9755, Intel Xeon 6975P-C).", "one route's r²SCAN+rVV10 relaxations and elastic bands in our DFT code, with starts and steps from PET-MAD (96 atoms): 673 s on 8 vCPUs (AMD EPYC 9755).", "r²SCAN+rVV10 single points in our DFT code, with a search for lower electronic states and Bader charges (96 atoms): 1,076 s on 8 vCPUs (AMD EPYC 9755).", "the phases, bands and saddle relaxed again in r²SCAN, in our DFT code, with steps from PET-MAD (96 atoms): 548 s on 8 vCPUs (AMD EPYC 9755).", "r²SCAN single points in our DFT code, with a search for lower electronic states (96 atoms): 561 s on 8 vCPUs (AMD EPYC 9755).", "the phases, bands and saddle relaxed again in PBEsol, in our DFT code, with steps from PET-MAD (96 atoms): 442 s on 8 vCPUs (AMD EPYC 9755).", "PBEsol single points in our DFT code, with a search for lower electronic states (96 atoms): 173 s on 8 vCPUs (AMD EPYC 9755).", "the phases, bands and saddle relaxed again in LDA, in our DFT code, with steps from PET-MAD (96 atoms): 874 s on 8 vCPUs (AMD EPYC 9755).", "LDA single points in our DFT code, with a search for lower electronic states (96 atoms): 188 s on 8 vCPUs (AMD EPYC 9755).", "HSE06 single points in our DFT code, with a search for lower electronic states (96 atoms): 72 s on one H100."]}